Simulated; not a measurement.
{"formula": "BaGa4O7", "space_group": "P6_3/m", "property": "band gap under pressure", "method": {"name": "r²SCAN, from cells of slightly less and more volume with the shape and atoms relaxed, at 0 K", "program": "dft", "known_error": "In our tests of r²SCAN on nine mostly stiff crystals without moments, the gap's dE/d ln V was on average 1.0 eV from the measured one and its dE/dP 7 meV per GPa, though a soft crystal's error per GPa can be many times that."}, "notes": ["The remaining notes are on the crystal's structure and ground state.", "The gap in r²SCAN is typically 20 to 30% too narrow, by our tests."], "caution": "The crystal's structure or ground state is in some doubt; see the notes after the results.", "values": {"gap_slope_with_pressure_meV_per_GPa": 49.4, "gap_slope_with_log_volume_eV": -7.41, "least_direct_gap_slope_with_log_volume_eV": -7.69, "hydrostatic_bulk_modulus_GPa": 150}, "structure": {"cell": {"a": 5.08, "c": 13.707}, "sites": [["Ba", "2c", "1/3", "2/3", 0.25], ["Ga", "4e", 0, 0, 0.115], ["Ga", "4f", "1/3", "2/3", 0.5067], ["O", "2a", 0, 0, 0.25], ["O", "12i", 0.0076, 0.3557, 0.081]], "relaxed_in": "r²SCAN", "starting_structure": "a guess, made by putting other elements into another crystal's structure, and relaxing or resizing it with learned potentials"}, "ground_state": {"method": "r²SCAN", "program": "dft", "energy_above_hull_meV_per_atom": 0, "band_gap_eV": 3.82, "magnetic_order": "none"}, "notes_on_the_results": {"notes": ["With 2% less and more volume (steps of 0.02 in ln V), and the shape and atoms relaxed, the pressure changes by +3.13 and −2.87 GPa, which is a bulk modulus of 150 GPa. Each 1% of volume changes a by 0.33% and c by 0.35%.", "The r²SCAN gap changes by +147 meV when squeezed and by −150 meV when stretched, so dE/d ln V is −7.41 eV and dE/dP is 49.4 meV per GPa.", "The least direct gap changes by +153 meV when squeezed and by −155 meV when stretched, so its dE/d ln V is −7.69 eV and its dE/dP is 51.3 meV per GPa.", "The remaining notes are on the crystal's structure and ground state.", "Learned potentials relaxed some other structures of this formula and put them higher, and DFT didn't calculate them, so one may still be lower."]}, "run_times": {"this_property": ["r²SCAN relaxation in a fixed cell, 5 runs (24 atoms, 192 k-points): from 8 s (1 step) to 22 s (4 steps) on 16 vCPUs (AMD EPYC), summing to 66 s.", "r²SCAN single point with band energies, 3 runs (24 atoms, 50 k-points, bands at 32 k-points): 8 to 10 s each on 16 vCPUs (AMD EPYC), summing to 27 s.", "Together these used 25 vCPU-minutes."]}}